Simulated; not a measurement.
{"formula": "ZnMnTeO6", "space_group": "P-31c", "property": "band gap and magnetic moments under pressure", "method": {"name": "r²SCAN+U (U = 1.7 eV on Mn), from cells of slightly less and more volume with the shape and atoms relaxed, at 0 K", "program": "dft", "known_error": "In our tests of r²SCAN on nine mostly stiff crystals without moments, the gap's dE/d ln V was on average 1.0 eV from the measured one and its dE/dP 7 meV per GPa, though a soft crystal's error per GPa can be many times that, and those tests say nothing of a magnet's slopes."}, "notes": ["The slopes leave out spin–orbit coupling, which can change them.", "The remaining notes are on the crystal's structure and ground state.", "In our tests on oxides, the gap in r²SCAN with a U missed measured ones by 0.5 eV on average, and was about as often too wide as too narrow.", "r²SCAN+U can choose the wrong magnetic order, or give one to a crystal that really has none."], "values": {"gap_slope_with_pressure_meV_per_GPa": 13.1, "gap_slope_with_log_volume_eV": -1.87, "least_direct_gap_slope_with_log_volume_eV": -1.83, "log_moment_slope_with_log_volume": 0.29, "hydrostatic_bulk_modulus_GPa": 143}, "structure": {"cell": {"a": 4.981, "c": 8.979}, "sites": [["Zn", "2b", 0, 0, 0], ["Mn", "2c", "1/3", "2/3", 0.25], ["Te", "2d", "2/3", "1/3", 0.25], ["O", "12i", 0.0042, 0.3584, 0.1342]], "relaxed_in": "r²SCAN+U (U = 1.7 eV on Mn)", "starting_structure": "a calculated one from the Alexandria database"}, "ground_state": {"method": "r²SCAN+U", "program": "dft", "energy_above_hull_meV_per_atom": 0, "band_gap_eV": 2.53, "band_gap_with_spin_orbit_eV": 2.53, "magnetic_order": "antiferromagnetic"}, "notes_on_the_results": {"notes": ["With 2% less and more volume (steps of 0.02 in ln V), and the shape and atoms relaxed, in the same magnetic order, the pressure changes by +3.00 and −2.71 GPa, which is a bulk modulus of 143 GPa. Each 1% of volume changes a by 0.21% and c by 0.59%.", "The r²SCAN+U gap changes by +36 meV when squeezed and by −38 meV when stretched, so dE/d ln V is −1.87 eV and dE/dP is 13.1 meV per GPa.", "The least direct gap changes by +36 meV when squeezed and by −38 meV when stretched, so its dE/d ln V is −1.83 eV and its dE/dP is 12.8 meV per GPa.", "The integral of the spin density's size, which is 0.38 μB per atom, changes by −0.57% when squeezed and by +0.58% when stretched, so d ln m/d ln V is 0.29."]}, "run_times": {"this_property": ["r²SCAN+U relaxation in a fixed cell, 7 runs (36 atoms, 108 k-points, spin-polarised): from 47 s (2 steps) to 1.9 min (1 step) on 16 vCPUs (AMD EPYC), summing to 8.2 min.", "r²SCAN+U single point with band energies, 3 runs (36 atoms, 108 k-points, bands at 58 k-points, spin-polarised): 41 to 56 s each on 16 vCPUs (AMD EPYC), summing to 2.5 min.", "Together these used 2.8 vCPU-hours."]}}